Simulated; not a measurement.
{"formula": "BaSnTeO6", "space_group": "P-31c", "property": "electronic permittivity and Born charges", "method": {"name": "HSE06 perturbation theory, with the ions held, on the structure from r²SCAN", "program": "dft", "known_error": "In our tests of HSE06 on 19 crystals without moments, the electronic permittivity was typically 2% from the measured one, and at worst 35% too low."}, "notes": ["The indices and the reflectance, at normal incidence, hold well below the gap and above the vibrations, and the polarisability is by Clausius and Mossotti's relation. A single permittivity is a mean over directions, and the single index and the reflectance follow from the mean electronic permittivity. The principal indices are listed lowest first, and the birefringence is their spread.", "Tensors have x along a and y in the plane of a and b, and a Born tensor is that of the atom at its site's listed position, with a row for each direction of the field.", "The structure's stability wasn't tested in HSE06.", "The values leave out spin–orbit coupling.", "The remaining notes are on the crystal's structure and ground state.", "The gap in r²SCAN is typically 20 to 30% too narrow, by our tests."], "values": {"electronic_permittivity": 3.12, "refractive_index": 1.77, "principal_refractive_indices": [1.682, 1.807, 1.807], "birefringence": 0.125, "reflectance_below_the_gap": 0.077, "electronic_polarisability_Å3_per_formula_unit": 14.2, "electronic_permittivity_tensor": [[3.26, 0, 0], [0, 3.26, 0], [0, 0, 2.83]], "born_charges_e": [{"site": "Ba", "mean": 2.83, "tensor": [[2.52, -0.06, 0], [0.06, 2.52, 0], [0, 0, 3.46]]}, {"site": "Sn", "mean": 3.79, "tensor": [[4.48, 0, 0], [0, 4.48, 0], [0, 0, 2.4]]}, {"site": "Te", "mean": 4.71, "tensor": [[5.33, 0, 0], [0, 5.33, 0], [0, 0, 3.45]]}, {"site": "O", "mean": -1.89, "tensor": [[-2.18, -0.4, 0.08], [-0.41, -1.93, -0.44], [0.13, -0.46, -1.55]]}]}, "structure": {"cell": {"a": 5.353, "c": 11.553}, "sites": [["Ba", "2b", 0, 0, 0], ["Sn", "2c", "1/3", "2/3", 0.25], ["Te", "2d", "2/3", "1/3", 0.25], ["O", "12i", 0.0185, 0.3924, 0.6536]], "relaxed_in": "r²SCAN", "starting_structure": "a calculated one from the Alexandria database"}, "ground_state": {"method": "r²SCAN", "program": "dft", "energy_above_hull_meV_per_atom": 0, "magnetic_order": "none"}, "run_times": {"this_property": ["HSE06 single point (18 atoms, 12 k-points): 12 s on 16 vCPUs (Intel Xeon).", "HSE06 DFPT permittivity and Born charges with their ground state (18 atoms, 12 k-points, further k-points of its own for the field's response): 83 s on 16 vCPUs (Intel Xeon).", "Together these used 25 vCPU-minutes."]}}